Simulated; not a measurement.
{"formula": "C16H14CuO6", "space_group": "P2_1/c", "property": "effective masses", "method": {"name": "r²SCAN+rVV10 without spin–orbit coupling or phonons, as the bare bands' conductivity masses, averaged over each edge's carriers at 300 K", "program": "The DFT code and BoltzTraP2 26.3.1"}, "notes": ["The layers lie in the bc plane.", "A carrier's mass is the harmonic mean over directions.", "The distance to the next band is the least at one k-point, among the states within 0.1 eV of the edge.", "A density-of-states mass is that of one band with both spins which would hold as many carriers.", "The moments are held in their order, which a real crystal may have lost at 300 K. Another order, even of nearly the same energy, can halve or double a heavy mass.", "Values are capped at 50 mₑ. A heavier mass is only rough, and the interpolation's noise can make it far too light.", "Coordinates of k are in the reciprocal axes of the conventional cell.", "The remaining notes are on the crystal's structure and ground state.", "r²SCAN binds monovalent Cu in oxides too weakly against divalent Cu and the metal, by about 0.1 eV for each Cu atom in our test against measurement. So it makes Cu₂O unstable against CuO and Cu, though the real one is stable.", "Without a U, the gap in r²SCAN+rVV10 of a compound with moments on an open d shell can be several times too narrow.", "r²SCAN+rVV10 can choose the wrong magnetic order, or give one to a crystal that really has none."], "caution": "Some of these results are doubtful; see the notes after them.", "values": {"electron_mass_mₑ": 45, "electron_masses_by_direction_mₑ": {"along b": 22, "along c": "over 50", "normal to the bc plane": "over 50"}, "electron_mass_within_layers_mₑ": 30, "electron_density_of_states_mass_mₑ": 14, "effective_density_of_conduction_states_at_300_K_per_cm3": 1.3e+21, "conduction_bottom_at": "zone-boundary point k = (0, 0.5, 0.5)", "distance_to_the_next_conduction_band_of_its_spin_eV": 0.0, "distance_to_the_conduction_bottom_of_the_other_spin_eV": 2.32, "hole_mass_mₑ": 16, "hole_masses_by_direction_mₑ": {"along c": 6.8, "along b": 22, "normal to the bc plane": "over 50"}, "hole_mass_within_layers_mₑ": 10, "hole_density_of_states_mass_mₑ": 6.0, "effective_density_of_valence_states_at_300_K_per_cm3": 3.7e+20, "valence_top_at": "Γ", "distance_to_the_next_valence_band_of_its_spin_eV": 0.0, "distance_to_the_valence_top_of_the_other_spin_eV": 0.32}, "structure": {"cell": {"a": 15.272, "b": 4.831, "c": 9.306, "beta": 101.71}, "sites": [["Cu", "2a", 0, 0, 0], ["H", "4e", 0.0761, 0.0754, 0.6262], ["H", "4e", 0.1283, 0.2615, 0.3386], ["H", "4e", 0.2194, 0.7479, 0.5976], ["H", "4e", 0.2751, 0.1242, 0.9322], ["H", "4e", 0.3804, 0.6721, 0.1196], ["H", "4e", 0.4375, 0.2046, 0.9554], ["H", "4e", 0.4906, 0.5593, 0.799], ["C", "4e", 0.0916, 0.6515, 0.7732], ["C", "4e", 0.1385, 0.119, 0.2527], ["C", "4e", 0.237, 0.0692, 0.2642], ["C", "4e", 0.267, 0.63, 0.6767], ["C", "4e", 0.2987, 0.2212, 0.3645], ["C", "4e", 0.358, 0.6739, 0.689], ["C", "4e", 0.3899, 0.1753, 0.3773], ["C", "4e", 0.4196, 0.5224, 0.7895], ["O", "4e", 0.0375, 0.7472, 0.1598], ["O", "4e", 0.0983, 0.2369, 0.1109], ["O", "4e", 0.1085, 0.7313, 0.393]], "relaxed_in": "r²SCAN+rVV10", "starting_structure": "a measured one from the Crystallography Open Database"}, "ground_state": {"method": "r²SCAN+rVV10", "program": "dft", "energy_above_hull_meV_per_atom": 205, "magnetic_order": "ferromagnetic", "kind_of_order_is_decided_in_this_method": false}, "notes_on_the_results": {"notes": ["Electrons, whose edge lies at the zone-boundary point k = (0, 0.5, 0.5): 21.5 mₑ along b, 52 along c and 1600 normal to the bc plane, with a harmonic mean of 45.1. Within the layers the mass runs from 21.5 mₑ along b to 52 along c, with a harmonic mean of 30.3, or 30.1 with the heavier counted as 50. Their density-of-states mass, that of one band with both spins which would hold as many carriers as all their valleys do, is 13.7 mₑ. Two bands of one spin meet at the edge, to within 5 meV. The other spin's edge lies about 2.32 eV higher.", "Holes, whose edge lies at Γ: 6.84 mₑ along c, 22.1 along b and over 530 normal to the bc plane, with a harmonic mean of 15.5. Within the layers the mass runs from 6.84 mₑ along c to 22.1 along b, with a harmonic mean of 10.5. Their density-of-states mass, that of one band with both spins which would hold as many carriers as all their valleys do, is 6.04 mₑ. At the edge's own wavevector, the next band of its spin lies 0.23 eV lower. Among the states within 0.1 eV of the edge, that vertical distance falls to zero. The other spin's edge lies about 0.32 eV lower.", "HSE06 puts the conduction bottom at Γ, so the electrons' masses may differ from these.", "HSE06 puts the valence top at zone-boundary point k = (0.5, 0.5, 0), so the holes' masses may differ from these.", "The gap of these bands, 1.44 eV, is well under HSE06's, 3.52, but HSE06 can overstate the gaps of such compounds, so either may be the nearer.", "The remaining notes are on the crystal's structure and ground state.", "The magnetic order is undecided, since the lowest states are too close to rank with confidence."], "on_the_method": {"known_error": "We have no test on magnets or on bands as narrow as its electrons' and holes', whose masses depend strongly on the functional, and whose real carriers often hop as small polarons."}}, "run_times": {"this_property": ["r²SCAN+rVV10 single point with band energies, 5 runs (74 atoms, 60 k-points, spin-polarised): from 53 s (bands at 28 k-points) to 3.1 min (bands at 320 k-points) on 16 vCPUs, summing to 9.5 min.", "BoltzTraP2, band interpolation and Boltzmann transport (74 atoms, 6 bands, 130 irreducible k-points): 3 s on 4 vCPUs (AMD EPYC).", "Together these used 2.5 vCPU-hours."]}}